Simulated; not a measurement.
{"formula": "K4Nb2S11", "space_group": "Pca2_1", "property": "relaxed structure and ground state", "method": {"name": "vdW-DF2", "program": "VASP 6.6.1", "in_general": "The crystal is relaxed with density functional theory in VASP, a plane-wave PAW code, using vdW-DF2, a nonlocal van der Waals functional, with spin. DFT starts from a learned potential's guess (PET-MAD or PET-OMat) where that lies near the starting structure, and from the starting structure too where the guess goes far. A few collinear magnetic orders are tried wherever a moment survives, and the relaxation keeps the starting symmetry unless such an order lowers it. All this is at 0 K, for perfectly ordered crystals, without zero-point energy, spin–orbit coupling or a Hubbard U. VASP gives the energies, forces and stresses, and our own optimiser moves the atoms and the cell, with the stress corrected for the finite cutoff."}, "structure": {"cell": {"a": 13.546, "b": 7.526, "c": 18.523}, "sites": [["K", "4a", 0.0358, 0.2226, 0], ["K", "4a", 0.0935, 0.1906, 0.2928], ["K", "4a", 0.2155, 0.7919, 0.1478], ["K", "4a", 0.224, 0.66, 0.8951], ["Nb", "4a", 0.0564, 0.2622, 0.7436], ["Nb", "4a", 0.1196, 0.1986, 0.5539], ["S", "4a", 0.0167, 0.4805, 0.6426], ["S", "4a", 0.0167, 0.0294, 0.6475], ["S", "4a", 0.0466, 0.763, 0.9975], ["S", "4a", 0.0653, 0.3958, 0.447], ["S", "4a", 0.0894, 0.7458, 0.3037], ["S", "4a", 0.0971, 0.5874, 0.7313], ["S", "4a", 0.1549, 0.0118, 0.7981], ["S", "4a", 0.1746, 0.2585, 0.8527], ["S", "4a", 0.1855, 0.9625, 0.4949], ["S", "4a", 0.2363, 0.4065, 0.0691], ["S", "4a", 0.2435, 0.2288, 0.6577]], "relaxed_in": "vdW-DF2", "starting_structure": "a measured one from the Crystallography Open Database", "before_relaxation": {"space_group": "Pca2_1", "cell": {"a": 13.107, "b": 7.471, "c": 17.966}, "sites": [["K", "4a", 0.0452, 0.2098, 0], ["K", "4a", 0.0868, 0.179, 0.2975], ["K", "4a", 0.2196, 0.805, 0.1467], ["K", "4a", 0.2297, 0.6535, 0.8939], ["Nb", "4a", 0.0589, 0.259, 0.7413], ["Nb", "4a", 0.1165, 0.2082, 0.5527], ["S", "4a", 0.0139, 0.4718, 0.6401], ["S", "4a", 0.019, 0.0261, 0.6455], ["S", "4a", 0.0513, 0.7569, 0.9962], ["S", "4a", 0.0571, 0.4064, 0.4484], ["S", "4a", 0.084, 0.744, 0.3036], ["S", "4a", 0.0963, 0.5806, 0.7279], ["S", "4a", 0.1587, 0.0143, 0.7973], ["S", "4a", 0.179, 0.2597, 0.8488], ["S", "4a", 0.1853, 0.9848, 0.4884], ["S", "4a", 0.2408, 0.4174, 0.0695], ["S", "4a", 0.2427, 0.2385, 0.656]]}}, "values": {"volume_Å3_per_atom": 27.77, "density_g_per_cm3": 2.44, "formation_energy_eV_per_atom": -1.067, "band_gap_eV": 1.39, "least_direct_gap_eV": 1.39, "magnetic_order": "none"}, "measured": ["Measured at 293 K: a = 13.107 Å, b = 7.471 Å and c = 17.966 Å (European Journal of Solid State and Inorganic Chemistry 33, 527, 1996; COD 4030817). The relaxed volume is 7.3% larger. In the measured cell, the relaxed fractional coordinates put every atom within 0.20 Å of its measured place."], "notes_on_the_results": {"notes": ["Relaxed K₄Nb₂S₁₁: space group Pca2_1, 68 atoms in the primitive cell, 27.77 Å³ per atom, 2.44 g/cm³", "Neighbours: K1 has 7 S at 3.31 to 3.53 Å [2 more S at 4.02 to 4.07 Å]. K2 has 8 S at 3.27 to 3.70 Å [1 more S at 4.01 Å]. K3 has 9 S at 3.26 to 3.76 Å [1 more S at 4.04 Å]. K4 has 8 S at 3.11 to 3.75 Å [1 more S at 4.06 Å]. Nb1 and Nb2 have 7 S (6 at 2.27 to 2.58 and 1 at 3.00 to 3.02 Å) [distorted NbS₇ pentagonal bipyramid]. S1 has 1 S at 2.13 Å, 2 Nb at 2.55 and 3.02 Å and 2 K at 3.53 and 3.76 Å. S2 has 2 Nb at 2.56 Å (91° apart) and 3 K (1 at 3.40, 1 at 3.42 and 1 at 3.50 Å). S3, S4, S6 and S8 have 1 S at 2.13 to 2.14 Å, 1 Nb at 2.50 to 2.58 Å (S–S–Nb 63 to 67°) and 3 K at 3.16 to 3.61 Å. S5 and S9 have 1 Nb at 2.27 Å and 3 K at 3.11 to 3.39 Å. S7 has 1 S at 2.13 Å, 1 Nb at 2.52 Å (S–S–Nb 67°) and 4 K at 3.33 to 3.70 Å. S10 has 1 S at 2.13 Å, 1 Nb at 2.52 Å (S–S–Nb 66°) and 3 K (1 at 3.26, 1 at 3.31 and 1 at 3.75 Å). S11 has 1 S at 2.13 Å, 2 Nb at 2.56 and 3.00 Å and 2 K at 3.34 and 3.35 Å. The shortest Nb–Nb distance is 3.65 Å and K–Nb 3.93 Å.", "Formation energy: −1.067 eV per atom, from bcc K (space group Im-3m), bcc Nb (space group Im-3m) and orthorhombic S₈ (space group Fddd).", "Magnetism: no moments survive from a start with parallel spins.", "Band gap (vdW-DF2): 1.39 eV, direct, at a point near k = (0.33, 0.5, 0). The valence bands are as high at the zone-boundary point k = (0, 0.5, 0), to within 0.01 eV. Here k is in the reciprocal axes of the conventional cell."]}, "run_times": {"this_calculation": ["The learned potential PET-MAD, first guess at the structure, which DFT may not use (68 atoms): 13 s on 4 vCPUs (Intel Xeon).", "VASP, vdW-DF2 single point, 2 runs (68 atoms): 27 min (4 k-points, spin-polarised, light settings) and 36 min (12 k-points) on 32 vCPUs (Intel Xeon).", "The learned potential PET-OMat, finite-difference Hessian to precondition DFT's relaxation (68 atoms): 28 s on 4 vCPUs (AMD EPYC).", "VASP, vdW-DF2 relaxation (68 atoms, 4 k-points, 6 steps): 90 min on 32 vCPUs (Intel Xeon).", "VASP, vdW-DF2 single point with band energies (68 atoms, 6 k-points, bands at 113 k-points): 2.9 h on 32 vCPUs (Intel Xeon).", "Together these used 175 vCPU-hours."]}}